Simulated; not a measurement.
{"formula": "HgVSbCl6", "space_group": "P312", "property": "Mössbauer parameters", "of": {"nucleus": "121Sb"}, "method": {"name": "r²SCAN+rVV10", "program": "dft", "known_error": "In our tests its isomer shifts missed 16 measured ones by 0.5 mm/s on average, and its quadrupole couplings missed 83 measured ones of various elements, three of them Sb's, by 10% in the median."}, "notes": ["The parameters are for atoms at rest. Velocities are for the γ ray of 37.13 keV. They are calculated without the U, on the structure and in the magnetic order that r²SCAN+U+rVV10 gave. The coupling is eQVzz, for the ground level's tabulated quadrupole moment Q of −543 mb (Stone, IAEA, INDC(NDS)-0833, 2021).", "The hyperfine field rests on the calculated magnetic order, leaves out its orbital and dipolar parts, and isn't given as a value. At Sb in Pd₂MnSb it was 15% too large (Phys. Rev. C 13, OSTI 7362589).", "The isomer shift is against InSb, from the density at the nucleus by a straight line that is fitted to the measured shifts of 16 sites. In our tests that line put InSb itself at +0.47 mm/s, and not at zero. How well it ranks similar crystals hasn't been tested.", "Spin–orbit coupling is left out, which can move the gradients at and beside Hg and Sb. In our tests it moved some heavy elements' by next to nothing, and Bi's in Bi₂Se₃ by over half.", "The gradients are those of the magnetic state, whose order, uneven filling of the orbitals or slight distortion can give a site a gradient or an asymmetry that the structure's symmetry forbids.", "The remaining notes are on the crystal's structure and ground state.", "In our tests on five chlorides and bromides, the gap in r²SCAN with a U was up to 1.5 eV too narrow.", "r²SCAN+U+rVV10 can choose the wrong magnetic order, or give one to a crystal that really has none."], "caution": "The crystal's structure or ground state is in some doubt; see the notes after the results.", "values": {"sites": {"Sb": {"isomer_shift_mm_per_s": -10.25, "quadrupole_coupling_mm_per_s": -1.02, "Vzz_1e21_V_per_m2": 2.33, "asymmetry": 0, "Vzz_axis": "along c", "contact_hyperfine_field_T": null}}}, "structure": {"cell": {"a": 6.466, "c": 8.277}, "sites": [["Hg", "1a", 0, 0, 0], ["V", "1d", "1/3", "2/3", 0.5], ["Sb", "1f", "2/3", "1/3", 0.5], ["Cl", "6l", 0.0295, 0.3678, 0.6696]], "relaxed_in": "r²SCAN+U+rVV10 (U = 1 eV on V)", "starting_structure": "a calculated one from the Alexandria database"}, "ground_state": {"method": "r²SCAN+U+rVV10", "program": "dft", "energy_above_hull_meV_per_atom": 150, "magnetic_order": "ferromagnetic", "kind_of_order_is_decided_in_this_method": false}, "notes_on_the_results": {"notes": ["At Sb the calculation gives a contact hyperfine field of −28.7 T, counted as positive along the crystal's net spin moment.", "By Löwdin's projections, Sb's valence shell holds 1.95 s and 1.92 p electrons, of which the p orbital along the axis of Vzz holds 0.62 electrons, and the two across it 0.65 each on average. These counts move charge from anions to cations, so they compare only between sites with like neighbours, and to about 0.03 electron. In our tests an imbalance of under 0.2 electron followed the gradient poorly. In a few test crystals an s electron was worth about −19 mm/s of shift, and a p electron +1.", "The remaining notes are on the crystal's structure and ground state.", "The crystal's strongest bonds, judged by their lengths, formed layers before its relaxation, and now form a three-dimensional network.", "The magnetic order is undecided, since the lowest states are too close to rank with confidence.", "The electrons with a U may settle in several states, and this is the lowest that a search found in this cell."]}, "run_times": {"this_property": ["r²SCAN+rVV10 single point, 3 runs (9 atoms, spin-polarised): from 62 s (48 k-points) to 1.8 min (150 k-points) on 4 vCPUs (Intel Xeon), summing to 4.5 min.", "r²SCAN+rVV10 single point with electric field gradients (9 atoms, 150 k-points, spin-polarised): 1.9 min on 4 vCPUs (Intel Xeon).", "Together these used 26 vCPU-minutes."]}}